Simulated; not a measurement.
{"series": "Responses to fields and strains: AlN with 20 X on cation sites, in a cell of 48 formula units, stress-free", "what_changes": "the element X", "about": "These values are gathered from the members' own records, and the series may have further members that aren't given here. A pair of members is compared in the methods that have both. The methods disagree on it if two put it in opposite orders, each by more than any stated margin, and it's otherwise too close to tell if one is within that margin. Signs are counted likewise. A percentage is null where the mean size is within the margin. Agreement between methods doesn't show that they're right.", "quantities": [{"quantity": "the wurtzite phase's static permittivity along c", "methods_and_checks": ["DFT, for one domain at 0 K, from structures that the learned potential PET-MAD proposed. Each functional has its own relaxations. Against measurements, the static permittivity of stress-free cells in r²SCAN+rVV10 had errors of −35 to +15% (9 values) in AlN and its alloys."], "members": [{"member": "Sc", "r²SCAN+rVV10": 14.07, "r²SCAN": 13.86, "PBEsol": 15.42, "LDA": 15.74, "HSE06": 13.82}, {"member": "Y", "r²SCAN+rVV10": 14.44, "r²SCAN": 14.46, "PBEsol": 15.23, "LDA": 14.92, "HSE06": 14.4}, {"member": "Gd", "r²SCAN+rVV10": 14.21, "r²SCAN": 14.29, "PBEsol": 14.93, "LDA": 14.66, "HSE06": 14.62}, {"member": "La", "note": "No value in r²SCAN+rVV10. It stayed polar, but distorted past our own limit of 0.40 Å rms."}, {"member": "Lu", "r²SCAN+rVV10": 12.52, "r²SCAN": 12.5, "PBEsol": 13.3, "LDA": 13.07, "HSE06": 12.56}, {"member": "In", "r²SCAN+rVV10": 10.76, "r²SCAN": 10.83, "PBEsol": 11.52, "LDA": 11.1, "HSE06": 10.49}, {"member": "Er", "r²SCAN+rVV10": 13.23, "r²SCAN": 13.24, "PBEsol": 13.98, "LDA": 13.72, "HSE06": 13.21}, {"member": "Cr", "note": "No value in r²SCAN+rVV10. Its gap is under 0.3 eV, so no response was calculated. Its own record lists a doubt. In the wurtzite phase the DFT code warned of changed_orbitals, changed_order and unconfirmed_state.", "HSE06": 14.57}], "agreement": {"margin": 0.05, "all methods": {"on_each_member's_sign": {"agree": 6, "disagree": 0}, "on_each_pair's_order": {"agree": 12, "disagree": 3}}, "r²SCAN+rVV10 against HSE06": {"on_each_member's_sign": {"agree": 6, "disagree": 0}, "on_each_pair's_order": {"agree": 14, "disagree": 1}, "mean_difference": 0.0217, "mean_absolute_difference_as_percent_of_the_mean_size": 1.3, "mean_absolute_difference_in_changes_between_members_as_percent_of_their_mean_size": 16.0}, "r²SCAN against HSE06": {"on_each_member's_sign": {"agree": 6, "disagree": 0}, "on_each_pair's_order": {"agree": 14, "disagree": 1}, "mean_difference": 0.0133, "mean_absolute_difference_as_percent_of_the_mean_size": 1.1, "mean_absolute_difference_in_changes_between_members_as_percent_of_their_mean_size": 13.9}, "PBEsol against HSE06": {"on_each_member's_sign": {"agree": 6, "disagree": 0}, "on_each_pair's_order": {"agree": 12, "disagree": 3}, "mean_difference": 0.88, "mean_absolute_difference_as_percent_of_the_mean_size": 6.7, "mean_absolute_difference_in_changes_between_members_as_percent_of_their_mean_size": 27.6}, "LDA against HSE06": {"on_each_member's_sign": {"agree": 6, "disagree": 0}, "on_each_pair's_order": {"agree": 12, "disagree": 3}, "mean_difference": 0.685, "mean_absolute_difference_as_percent_of_the_mean_size": 5.2, "mean_absolute_difference_in_changes_between_members_as_percent_of_their_mean_size": 36.3}}}, {"quantity": "the wurtzite phase's e33, in C/m²", "methods_and_checks": ["DFT, for one domain at 0 K, from structures that the learned potential PET-MAD proposed. Each functional has its own relaxations. Against measurements, the constants e of stress-free cells in r²SCAN+rVV10 had errors of −13 to +24% (14 values) in AlN and its alloys."], "members": [{"member": "Sc", "r²SCAN+rVV10": 2.88, "r²SCAN": 2.69, "PBEsol": 3.17, "LDA": 3.52, "HSE06": 2.86}, {"member": "Y", "r²SCAN+rVV10": 2.31, "r²SCAN": 2.24, "PBEsol": 2.42, "LDA": 2.5, "HSE06": 2.35}, {"member": "Gd", "r²SCAN+rVV10": 1.9, "r²SCAN": 1.84, "PBEsol": 1.98, "LDA": 2.05, "HSE06": 2.01}, {"member": "La", "note": "No value in r²SCAN+rVV10. It stayed polar, but distorted past our own limit of 0.40 Å rms."}, {"member": "Lu", "r²SCAN+rVV10": 2.3, "r²SCAN": 2.21, "PBEsol": 2.38, "LDA": 2.49, "HSE06": 2.3}, {"member": "In", "r²SCAN+rVV10": 1.29, "r²SCAN": 1.24, "PBEsol": 1.27, "LDA": 1.32, "HSE06": 1.26}, {"member": "Er", "r²SCAN+rVV10": 2.23, "r²SCAN": 2.14, "PBEsol": 2.31, "LDA": 2.4, "HSE06": 2.22}, {"member": "Cr", "note": "No value in r²SCAN+rVV10. Its gap is under 0.3 eV, so no response was calculated. Its own record lists a doubt. In the wurtzite phase the DFT code warned of changed_orbitals, changed_order and unconfirmed_state.", "HSE06": 3.83}], "agreement": {"margin": 0.015, "all methods": {"on_each_member's_sign": {"agree": 6, "disagree": 0}, "on_each_pair's_order": {"agree": 14, "disagree": 0, "too_close_to_tell": 1}}, "r²SCAN+rVV10 against HSE06": {"on_each_member's_sign": {"agree": 6, "disagree": 0}, "on_each_pair's_order": {"agree": 14, "disagree": 0, "too_close_to_tell": 1}, "mean_difference": -0.015, "mean_absolute_difference_as_percent_of_the_mean_size": 1.6, "mean_absolute_difference_in_changes_between_members_as_percent_of_their_mean_size": 9.8}, "r²SCAN against HSE06": {"on_each_member's_sign": {"agree": 6, "disagree": 0}, "on_each_pair's_order": {"agree": 15, "disagree": 0}, "mean_difference": -0.107, "mean_absolute_difference_as_percent_of_the_mean_size": 4.9, "mean_absolute_difference_in_changes_between_members_as_percent_of_their_mean_size": 11.4}, "PBEsol against HSE06": {"on_each_member's_sign": {"agree": 6, "disagree": 0}, "on_each_pair's_order": {"agree": 15, "disagree": 0}, "mean_difference": 0.0883, "mean_absolute_difference_as_percent_of_the_mean_size": 4.5, "mean_absolute_difference_in_changes_between_members_as_percent_of_their_mean_size": 21.4}, "LDA against HSE06": {"on_each_member's_sign": {"agree": 6, "disagree": 0}, "on_each_pair's_order": {"agree": 14, "disagree": 0, "too_close_to_tell": 1}, "mean_difference": 0.213, "mean_absolute_difference_as_percent_of_the_mean_size": 9.8, "mean_absolute_difference_in_changes_between_members_as_percent_of_their_mean_size": 38.7}}}, {"quantity": "the wurtzite phase's d33 with its plane clamped, in pm/V", "methods_and_checks": ["DFT, for one domain at 0 K, from structures that the learned potential PET-MAD proposed. Each functional has its own relaxations. Against measurements, the constants d of stress-free cells in r²SCAN+rVV10 had errors of −22 to +28% (9 values) in AlN and its alloys."], "members": [{"member": "Sc", "note": "Its own record lists a doubt. The wurtzite phase's softest strain has a modulus of 67 GPa in r²SCAN+rVV10, 74 GPa in r²SCAN, 45 GPa in PBEsol, 35 GPa in LDA and 68 GPa in HSE06, so the constants d that involve it are uncertain.", "r²SCAN+rVV10": 17.15, "r²SCAN": 15.28, "PBEsol": 22.38, "LDA": 25.93, "HSE06": 16.97}, {"member": "Y", "r²SCAN+rVV10": 11.87, "r²SCAN": 11.48, "PBEsol": 13.52, "LDA": 13.38, "HSE06": 12.26}, {"member": "Gd", "r²SCAN+rVV10": 9.05, "r²SCAN": 8.78, "PBEsol": 10.15, "LDA": 10.04, "HSE06": 10.12}, {"member": "La", "note": "No value in r²SCAN+rVV10. It stayed polar, but distorted past our own limit of 0.40 Å rms."}, {"member": "Lu", "r²SCAN+rVV10": 11.64, "r²SCAN": 11.08, "PBEsol": 13.2, "LDA": 13.33, "HSE06": 11.84}, {"member": "In", "r²SCAN+rVV10": 4.03, "r²SCAN": 3.89, "PBEsol": 4.2, "LDA": 4.13, "HSE06": 3.91}, {"member": "Er", "r²SCAN+rVV10": 11.14, "r²SCAN": 10.66, "PBEsol": 12.57, "LDA": 12.51, "HSE06": 11.26}, {"member": "Cr", "note": "No value in r²SCAN+rVV10. Its gap is under 0.3 eV, so no response was calculated. Its own record lists a doubt. In the wurtzite phase the DFT code warned of changed_orbitals, changed_order and unconfirmed_state.", "HSE06": 32.79}], "agreement": {"margin": 0.05, "all methods": {"on_each_member's_sign": {"agree": 6, "disagree": 0}, "on_each_pair's_order": {"agree": 14, "disagree": 0, "too_close_to_tell": 1}}, "r²SCAN+rVV10 against HSE06": {"on_each_member's_sign": {"agree": 6, "disagree": 0}, "on_each_pair's_order": {"agree": 15, "disagree": 0}, "mean_difference": -0.247, "mean_absolute_difference_as_percent_of_the_mean_size": 3.1, "mean_absolute_difference_in_changes_between_members_as_percent_of_their_mean_size": 10.9}, "r²SCAN against HSE06": {"on_each_member's_sign": {"agree": 6, "disagree": 0}, "on_each_pair's_order": {"agree": 15, "disagree": 0}, "mean_difference": -0.865, "mean_absolute_difference_as_percent_of_the_mean_size": 7.8, "mean_absolute_difference_in_changes_between_members_as_percent_of_their_mean_size": 14.6}, "PBEsol against HSE06": {"on_each_member's_sign": {"agree": 6, "disagree": 0}, "on_each_pair's_order": {"agree": 15, "disagree": 0}, "mean_difference": 1.61, "mean_absolute_difference_as_percent_of_the_mean_size": 14.6, "mean_absolute_difference_in_changes_between_members_as_percent_of_their_mean_size": 41.7}, "LDA against HSE06": {"on_each_member's_sign": {"agree": 6, "disagree": 0}, "on_each_pair's_order": {"agree": 14, "disagree": 0, "too_close_to_tell": 1}, "mean_difference": 2.16, "mean_absolute_difference_as_percent_of_the_mean_size": 19.8, "mean_absolute_difference_in_changes_between_members_as_percent_of_their_mean_size": 68.0}}}, {"quantity": "the wurtzite phase's thickness coupling kt², in %", "methods_and_checks": ["DFT, for one domain at 0 K, from structures that the learned potential PET-MAD proposed. Each functional has its own relaxations. Against measurements, the coupling of stress-free cells in r²SCAN+rVV10 had errors of −4 to +94% (7 values) in AlN and its alloys."], "members": [{"member": "Sc", "r²SCAN+rVV10": 28.4, "r²SCAN": 25.1, "PBEsol": 34.2, "LDA": 39.6, "HSE06": 28.4}, {"member": "Y", "r²SCAN+rVV10": 17.7, "r²SCAN": 16.7, "PBEsol": 19.5, "LDA": 20.2, "HSE06": 18.4}, {"member": "Gd", "r²SCAN+rVV10": 12.0, "r²SCAN": 11.3, "PBEsol": 13.2, "LDA": 13.7, "HSE06": 13.6}, {"member": "La", "note": "No value in r²SCAN+rVV10. It stayed polar, but distorted past our own limit of 0.40 Å rms."}, {"member": "Lu", "r²SCAN+rVV10": 19.5, "r²SCAN": 18.1, "PBEsol": 21.1, "LDA": 22.3, "HSE06": 19.7}, {"member": "In", "r²SCAN+rVV10": 5.2, "r²SCAN": 4.8, "PBEsol": 5.0, "LDA": 5.3, "HSE06": 5.0}, {"member": "Er", "r²SCAN+rVV10": 17.5, "r²SCAN": 16.3, "PBEsol": 19.0, "LDA": 19.8, "HSE06": 17.6}, {"member": "Cr", "note": "No value in r²SCAN+rVV10. Its gap is under 0.3 eV, so no response was calculated. Its own record lists a doubt. In the wurtzite phase the DFT code warned of changed_orbitals, changed_order and unconfirmed_state.", "HSE06": 49.3}], "agreement": {"margin": 0.15, "all methods": {"on_each_member's_sign": {"agree": 6, "disagree": 0}, "on_each_pair's_order": {"agree": 15, "disagree": 0}}, "r²SCAN+rVV10 against HSE06": {"on_each_member's_sign": {"agree": 6, "disagree": 0}, "on_each_pair's_order": {"agree": 15, "disagree": 0}, "mean_difference": -0.4, "mean_absolute_difference_as_percent_of_the_mean_size": 2.7, "mean_absolute_difference_in_changes_between_members_as_percent_of_their_mean_size": 8.2}, "r²SCAN against HSE06": {"on_each_member's_sign": {"agree": 6, "disagree": 0}, "on_each_pair's_order": {"agree": 15, "disagree": 0}, "mean_difference": -1.73, "mean_absolute_difference_as_percent_of_the_mean_size": 10.1, "mean_absolute_difference_in_changes_between_members_as_percent_of_their_mean_size": 13.7}, "PBEsol against HSE06": {"on_each_member's_sign": {"agree": 6, "disagree": 0}, "on_each_pair's_order": {"agree": 15, "disagree": 0}, "mean_difference": 1.55, "mean_absolute_difference_as_percent_of_the_mean_size": 9.8, "mean_absolute_difference_in_changes_between_members_as_percent_of_their_mean_size": 26.1}, "LDA against HSE06": {"on_each_member's_sign": {"agree": 6, "disagree": 0}, "on_each_pair's_order": {"agree": 15, "disagree": 0}, "mean_difference": 3.03, "mean_absolute_difference_as_percent_of_the_mean_size": 17.7, "mean_absolute_difference_in_changes_between_members_as_percent_of_their_mean_size": 46.1}}}, {"quantity": "the wurtzite phase's C33, in GPa", "methods_and_checks": ["DFT, for one domain at 0 K, from structures that the learned potential PET-MAD proposed. Each functional has its own relaxations. Against measurements, the stiffness of stress-free cells in r²SCAN+rVV10 had errors of −16 to +14% (19 values) in AlN and its alloys."], "members": [{"member": "Sc", "r²SCAN+rVV10": 168.0, "r²SCAN": 176.0, "PBEsol": 142.0, "LDA": 136.0, "HSE06": 169.0}, {"member": "Y", "r²SCAN+rVV10": 195.0, "r²SCAN": 195.0, "PBEsol": 179.0, "LDA": 187.0, "HSE06": 192.0}, {"member": "Gd", "r²SCAN+rVV10": 210.0, "r²SCAN": 209.0, "PBEsol": 195.0, "LDA": 204.0, "HSE06": 199.0}, {"member": "La", "note": "No value in r²SCAN+rVV10. It stayed polar, but distorted past our own limit of 0.40 Å rms."}, {"member": "Lu", "r²SCAN+rVV10": 198.0, "r²SCAN": 200.0, "PBEsol": 180.0, "LDA": 187.0, "HSE06": 194.0}, {"member": "In", "r²SCAN+rVV10": 320.0, "r²SCAN": 318.0, "PBEsol": 303.0, "LDA": 320.0, "HSE06": 322.0}, {"member": "Er", "r²SCAN+rVV10": 200.0, "r²SCAN": 201.0, "PBEsol": 184.0, "LDA": 192.0, "HSE06": 197.0}, {"member": "Cr", "note": "No value in r²SCAN+rVV10. Its gap is under 0.3 eV, so no response was calculated. Its own record lists a doubt. In the wurtzite phase the DFT code warned of changed_orbitals, changed_order and unconfirmed_state.", "HSE06": 117.0}], "agreement": {"margin": 1.5, "all methods": {"on_each_member's_sign": {"agree": 6, "disagree": 0}, "on_each_pair's_order": {"agree": 13, "disagree": 0, "too_close_to_tell": 2}}, "r²SCAN+rVV10 against HSE06": {"on_each_member's_sign": {"agree": 6, "disagree": 0}, "on_each_pair's_order": {"agree": 15, "disagree": 0}, "mean_difference": 3.0, "mean_absolute_difference_as_percent_of_the_mean_size": 1.9, "mean_absolute_difference_in_changes_between_members_as_percent_of_their_mean_size": 10.1}, "r²SCAN against HSE06": {"on_each_member's_sign": {"agree": 6, "disagree": 0}, "on_each_pair's_order": {"agree": 14, "disagree": 0, "too_close_to_tell": 1}, "mean_difference": 4.33, "mean_absolute_difference_as_percent_of_the_mean_size": 2.7, "mean_absolute_difference_in_changes_between_members_as_percent_of_their_mean_size": 10.6}, "PBEsol against HSE06": {"on_each_member's_sign": {"agree": 6, "disagree": 0}, "on_each_pair's_order": {"agree": 14, "disagree": 0, "too_close_to_tell": 1}, "mean_difference": -15.0, "mean_absolute_difference_as_percent_of_the_mean_size": 7.1, "mean_absolute_difference_in_changes_between_members_as_percent_of_their_mean_size": 17.0}, "LDA against HSE06": {"on_each_member's_sign": {"agree": 6, "disagree": 0}, "on_each_pair's_order": {"agree": 14, "disagree": 0, "too_close_to_tell": 1}, "mean_difference": -7.83, "mean_absolute_difference_as_percent_of_the_mean_size": 4.5, "mean_absolute_difference_in_changes_between_members_as_percent_of_their_mean_size": 26.0}}}]}